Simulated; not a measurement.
{"property": "XPS core-level shifts at a defect", "host": "germanium", "formula": "Ge", "space_group": "Fd-3m", "defect": "B on a site of Ge", "symbol": "B_Ge(-1)", "charge": -1, "series": ["Core-level shifts of the host's atoms around a guest on a site of Ge in germanium"], "method": "Every value is calculated by DFT, and not measured, in the plane-wave PAW program VASP 6.6.1. The cell has 216 sites, on the measured lattice (at 298 K, doi:10.1107/S0021889875010965), with one mean-value k-point, a cutoff of 410 eV, a finer grid for the density than usual and the PAW files B_GW and Ge_GW. The Ge that gets a hole has Ge_d_GW instead, whose d shell is in the valence, both with the hole and without, but not in the relaxation or the table of atoms. The start is the lowest state of this charge in an earlier search of many sites, shapes and spins, in r²SCAN and HSE06. Its relaxation is in the meta-GGA r²SCAN, as a closed shell. That state's bonds, charges and core levels are used to choose at most three atoms, within 5.5 Å of the defect. On that structure, r²SCAN, the screened hybrid HSE06 and the GGA PBEsol give each one's binding energy as the difference of two total energies (ΔSCF), without and with a whole core hole. Its electron leaves the cell, the valence electrons relax, and the atoms and the other core electrons are held. The hole has no spin, and there is no spin–orbit coupling. Such an energy holds a constant of the PAW file, so only its shift is given, from a reference in the same supercell. Our own code aligns each cell with the perfect one by its far atoms' core levels, and takes out the potential of a charged defect's images, as Kumagai and Oba's point charges (Phys. Rev. B 89, 195205) in the crystal's calculated static permittivity. Bader charges are from critic2, with the smooth valence density summed in the whole density's basins, so they can differ from all-electron ones. The warm-ups start from neutral atoms' density, which in a charged cell draws a harmless warning from VASP's mixer (BRMIX).", "definitions": "A positive shift is to a higher binding energy. It's that between two peaks of one sample, with one Fermi level, in the limit of few defects. A defect that moves the Fermi level also moves all the peaks together, which isn't counted. A charged defect's own potential is counted, with no screening by free carriers or by a nearby defect of the other sign. The initial-state part is from the Kohn–Sham core level in the ground state, and the screening part is the rest, which is negative where the electrons screen the hole better than at the reference. The final state is the one that an SCF with a closed shell reached, and there are no satellites, widths or intensities. Few atoms lie beside a dilute defect, so a shift doesn't show that its peak could be seen. A small v is a vacancy.", "lab_check": "This method missed its lab check, whose mark was a mean miss of 25%. On 36 shifts of a host's atom with one or two known bonds changed, r²SCAN's mean miss was 0.63 eV, or 56% of the measured shifts' mean size (59% in HSE06 and 52% in PBEsol). Of the 34 that were measured at 0.3 eV or more, it gave 33 the right sign and 1 almost no shift, but it gave the smaller shift of Si–H in silicon the wrong sign. All are lines of O, C, Si, Ge or As, so no metal's line was checked, and none was measured at a lone defect in a bulk crystal. They are of the same bond at a surface, at an interface or in a film, where its strain, screening and charge differ. Our shift was too large in 13 of the 14 where our defect was charged (mostly O–H), and too small in 15 of the 22 where it was neutral. On 6 shifts between two forms of a guest, mostly in heavily doped or implanted samples, r²SCAN's mean miss was 2.55 eV (89%), with every sign right. Most of that miss is from two shifts in SiO₂ between forms of opposite charge, which it made about 2.5 times too large.", "known_error": "In our tests in r²SCAN, a cell about twice as large moved 35 shifts at 16 charged defects by a mean 0.02 eV (1.5% of their mean size) and at most 0.08, and 12 shifts at 6 neutral ones by a mean 0.04 eV (6%) and at most 0.15, at a deep defect in silicon. A cutoff of 600 eV with harder PAW files for the light elements moved 20 shifts by a mean 0.01 eV (0.7%). Like atoms' core levels in the perfect cells differ by up to 0.04 eV, and mostly by under 0.01, so a shift of under 0.1 eV means little. Searching 61 defects again, with three times the random moves, found a lower state at 7 of their 183 stable charges (4%).", "notes": ["B's own line isn't given, as this defect is the reference for B's other forms in this crystal.", "With one k-point, atoms that should be alike beside a deep defect in silicon can differ in their places and shifts, and the most shifted of them is the one given. This host's narrow gap probably gives it the same error."], "lines": [{"line": "Ge 2p", "atom": "Ge2", "which": "the Ge whose bonds the defect changes most, or one of several such, which is on or near a site of its own, 2.1 Å from the nearest part of the defect", "neighbours_in_r²SCAN": "1 B at 2.14 Å and 3 Ge at 2.48 to 2.49 Å", "Bader_charge_in_r²SCAN_e": 0.12, "against": "the line of Ge in the perfect crystal", "shift_eV": {"r²SCAN": -0.27, "HSE06": -0.27, "PBEsol": -0.25}, "agreement_between_methods": "The three methods agree on the sign. They span 0.02 eV, or 8% of their mean size.", "parts_in_r²SCAN_eV": {"initial_state": -0.31, "screening": 0.04}, "alignment_and_images_included_in_r²SCAN_eV": -0.17, "reference_sites_in_r²SCAN": [{"neighbours": "4 Ge at 2.45 Å", "Bader_charge_e": 0.0}]}], "structure_in_r²SCAN": {"shape": "One B lies on a 4-fold site of Ge, with 4 Ge at 2.14 to 2.15 Å.", "largest_force_eV_per_Å": 0.02, "triplet_above_the_closed_shell_at_this_structure_and_k_point_eV": 0.67, "nearest_and_most_shifted_atoms": {"columns": "atom, x, y and z (Å from the defect's middle), Bader charge (e), and initial-state shift (eV; Ge 2p) from its own site in the perfect crystal, or for one of the defect's own atoms from its reference. The initial-state shifts of Ge are rough here, with the d shell frozen, which has moved them by up to 0.6 eV, or more than their size", "rows": ["B1 0.000 0.000 0.000 -0.29 –", "Ge2 1.232 1.232 1.248 +0.12 -0.26", "Ge3 -1.248 1.232 -1.233 +0.12 -0.26", "Ge4 1.232 -1.248 -1.233 +0.12 -0.26", "Ge5 -1.241 -1.241 1.241 +0.12 -0.26", "Ge6 2.761 2.762 0.023 -0.01 -0.22", "Ge7 2.761 -0.023 -2.762 -0.01 -0.22", "Ge8 -0.023 2.762 -2.762 -0.01 -0.22", "Ge9 -2.770 2.762 -0.010 -0.01 -0.22", "Ge10 -2.770 0.010 -2.762 -0.01 -0.22", "Ge11 2.762 -2.770 -0.010 -0.01 -0.22", "Ge12 2.762 0.010 2.770 -0.01 -0.22", "Ge13 0.010 2.762 2.770 -0.01 -0.22", "Ge14 0.010 -2.770 -2.762 -0.01 -0.22", "Ge15 -2.768 -2.769 0.018 -0.01 -0.22", "Ge16 -2.768 -0.018 2.769 -0.01 -0.22", "Ge17 4.216 1.408 -1.408 -0.01 -0.23", "Ge18 1.408 1.408 -4.216 -0.01 -0.23", "Ge19 1.408 4.216 -1.408 -0.01 -0.23", "Ge20 1.410 -1.422 4.230 -0.01 -0.23"]}, "primitive_cell_Å": ["0.0000 2.8289 -2.8289", "-2.8285 -2.8288 0.0000", "0.0000 2.8289 2.8289"], "supercell_matrix": [[3, 6, 3], [3, 0, 3], [3, 0, -3]], "nearest_image_Å": 17}, "run_times": ["r²SCAN relaxation in VASP, with core levels and a triplet's single point (216 atoms): 1,087 s on 16 vCPUs (AMD EPYC).", "r²SCAN relaxation of the perfect cell in VASP, with core levels (216 atoms): 403 s on 16 vCPUs (AMD EPYC).", "r²SCAN single point in VASP, and its Bader charges in critic2, 2 runs (216 atoms): 897 to 1,095 s each on 16 vCPUs (AMD EPYC).", "r²SCAN single points without a core hole and with each, in VASP, from a semilocal warm-up, 2 runs (216 atoms): 616 to 1,184 s each on 16 vCPUs (AMD EPYC).", "HSE06 single point without a core hole, in VASP, from a semilocal warm-up, 3 runs (216 atoms): 1,335 to 2,420 s each on 16 vCPUs (AMD EPYC, Intel Xeon).", "HSE06 single point with a core hole, in VASP, from a semilocal warm-up, 2 runs (216 atoms): 1,645 to 1,995 s each on 16 vCPUs (AMD EPYC, Intel Xeon).", "PBEsol single points without a core hole and with each, in VASP, from a semilocal warm-up, 2 runs (216 atoms): 379 to 534 s each on 16 vCPUs (AMD EPYC).", "PBEsol single point without a core hole, in VASP, from a semilocal warm-up (216 atoms): 180 s on 16 vCPUs (AMD EPYC)."]}